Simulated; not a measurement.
{"formula": "MgHgS2", "space_group": "I-42d", "property": "dielectric response", "method": {"name": "r²SCAN perturbation theory, at 0 K", "program": "dft", "known_error": "In our tests against measurements, in r²SCAN, electronic permittivities of main-group and closed-shell compounds were typically 4% too high (65 crystals), and static ones under 20 were 4% off (85, mostly measured at room temperature)."}, "notes": ["The indices and the reflectance, at normal incidence, hold well below the gap and above the vibrations, and the polarisability is by Clausius and Mossotti's relation. A single permittivity is a mean over directions, and the single index and the reflectance follow from the mean electronic permittivity. The principal indices are listed lowest first, and the birefringence is their spread.", "Tensors have x along a and y in the plane of a and b, and a Born tensor is that of the atom at its site's listed position, with a row for each direction of the field.", "The listed frequencies are harmonic, at Γ and transverse, with each degenerate set given once. Stability away from Γ wasn't calculated.", "The static permittivity is for a cell that keeps its shape, so it leaves out any part from a piezoelectric strain.", "The values leave out spin–orbit coupling.", "The remaining notes are on the crystal's structure and ground state.", "The gap in r²SCAN is typically 20 to 30% too narrow, by our tests."], "caution": "Some of these results are doubtful; see the notes after them.", "structure": {"cell": {"a": 5.772, "c": 11.639}, "sites": [["Mg", "4a", 0, 0, 0], ["Hg", "4b", 0, 0, 0.5], ["S", "8d", 0.2316, 0.25, 0.125]], "relaxed_in": "r²SCAN", "starting_structure": "a calculated one from the Alexandria database"}, "values": {"static_permittivity": 11.9, "electronic_permittivity": 5.51, "ionic_permittivity": 6.36, "refractive_index": 2.35, "principal_refractive_indices": [2.341, 2.341, 2.358], "birefringence": 0.017, "reflectance_below_the_gap": 0.162, "electronic_polarisability_Å3_per_formula_unit": 13.9, "static_permittivity_tensor": [[11.0, 0, 0], [0, 11.0, 0], [0, 0, 13.6]], "electronic_permittivity_tensor": [[5.48, 0, 0], [0, 5.48, 0], [0, 0, 5.56]], "born_charges_e": [{"site": "Mg", "mean": 1.95, "tensor": [[2.02, 0.35, 0], [-0.35, 2.02, 0], [0, 0, 1.82]]}, {"site": "Hg", "mean": 2.49, "tensor": [[2.41, -0.33, 0], [0.33, 2.41, 0], [0, 0, 2.65]]}, {"site": "S", "mean": -2.22, "tensor": [[-2.25, 0, 0], [0, -2.18, 0.14], [0, 0.13, -2.23]]}], "infrared_active_frequencies_cm-1": [35, 59, 102, 183, 234, 241, 312, 344, 356], "permittivity_that_each_adds": [0.47, 1.66, 1.11, 0.5, 0.71, 0.53, 0.72, 0.36, 0.29], "other_optical_frequencies_cm-1": [52, 228, 266, 269, 286, 338], "highest_polar_longitudinal_frequency_cm-1": 391}, "ground_state": {"method": "r²SCAN", "program": "dft", "energy_above_hull_meV_per_atom": 36, "magnetic_order": "none"}, "notes_on_the_results": {"notes": ["The k-mesh may be coarse for the vibrations. It wasn't refined further, since a small error in their forces would change the static permittivity by under 4%.", "Of the 6.36 that the ions add to the mean permittivity, 1.66 comes from the vibration at 59 cm⁻¹ (kinetic energy 41% S, 32% Mg and 26% Hg), 1.11 from that at 102 cm⁻¹ (44% S, 33% Mg and 22% Hg) and 0.72 from that at 312 cm⁻¹ (67% Mg and 33% S). The lowest vibration that adds 0.1 or more is at 35 cm⁻¹ (91% Hg), and adds 0.47. The polar vibrations' mean frequency, weighted by what each adds and taken over inverse squares, is 79 cm⁻¹.", "The lowest optical vibration's kinetic energy is 91% Hg, and the highest one's 50% Mg and 50% S."]}, "run_times": {"this_property": ["r²SCAN DFPT Γ-point phonons, permittivity and Born charges with their ground state (8 atoms, 75 k-points, further k-points of its own for the field's response): 22 s on 16 vCPUs (AMD EPYC)."]}}